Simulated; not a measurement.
{"formula": "Y5IrPd2", "space_group": "Pbam", "property": "electric field gradients and quadrupole couplings", "method": {"name": "r²SCAN", "program": "our DFT code", "known_error": "These runs use's own PAW data, which differ from the ground state's."}, "notes": ["The gradients are for atoms at rest. Vzz is the tensor's principal value of largest size. A coupling is the size of eQVzz/h, for the isotope's tabulated quadrupole moment Q (Stone, IAEA, INDC(NDS)-0833, 2021). A site's number counts its element's sites in the structure's order.", "Spin–orbit coupling is left out, which can move the gradients at and beside Ir. In our tests it moved some heavy elements' by next to nothing, and Bi's in Bi₂Se₃ by over half."], "caution": "Some of these results are doubtful; see the notes after them.", "structure": {"cell": {"a": 7.799, "b": 11.981, "c": 4.284}, "sites": [["Y", "2a", 0, 0, 0], ["Y", "4g", 0.1615, 0.2992, 0], ["Y", "4h", 0.1773, 0.5881, 0.5], ["Ir", "2c", 0, 0.5, 0], ["Pd", "4h", 0.0458, 0.8301, 0.5]], "relaxed_in": "r²SCAN", "starting_structure": "a calculated one from the Alexandria database"}, "values": {"sites": {"Y1": {"Vzz_1e21_V_per_m2": 6.74, "asymmetry": 0.2}, "Y2": {"Vzz_1e21_V_per_m2": -2.48, "asymmetry": 0.42}, "Y3": {"Vzz_1e21_V_per_m2": 4.22, "asymmetry": 0.7}, "Ir": {"Vzz_1e21_V_per_m2": -25.6, "asymmetry": 0.18, "Vzz_axis": "at 75° to its shortest bond (to Y)", "isotope": "191Ir", "quadrupole_coupling_size_MHz": 505, "highest_NQR_line_MHz": 254}, "Pd": {"Vzz_1e21_V_per_m2": -1.7, "asymmetry": 0.33, "isotope": "105Pd", "quadrupole_coupling_size_MHz": 27.1, "highest_NQR_line_MHz": 7.97}}}, "ground_state": {"method": "r²SCAN", "program": "our DFT code", "energy_above_hull_meV_per_atom": 38, "magnetic_order": "none"}, "notes_on_the_results": {"notes": ["By Löwdin's projections in our DFT code, Ir's d orbitals hold 8.15 electrons, and dxy + dx²−y² − (dxz + dyz)/2 − dz² is 0.00, with z along the axis of Vzz. These counts move charge from anions to cations, so they compare only between sites with like neighbours, and to about 0.03 electron. A positive imbalance makes Vzz more positive, but uneven p orbitals, which aren't counted, often outweigh it.", "The gradient at Pd is what is left of large parts that cancel. In our repeats of gradients over 0.3 × 10²¹ V/m² that passed our other checks, our DFT code's and VASP's sizes differed by over a quarter at 3 of 36 sites of Pd.", "The gradient at Ir is less sure than the known error says.", "At Y1, Y2, Y3 and Pd, a coarser mesh of k-points may change the gradient by up to a quarter, or by 0.04 × 10²¹ V/m² where it is small."]}, "run_times": {"this_property": ["Our DFT code, r²SCAN single point with electric field gradients (16 atoms, 480 k-points): 7.2 min on 4 vCPUs (Intel Xeon).", "Our DFT code, r²SCAN single point with electric field gradients on a coarser k-mesh as a check (16 atoms, 240 k-points): 1.8 min on 4 vCPUs (Intel Xeon).", "Our DFT code, r²SCAN single point (16 atoms, 240 k-points): 23 s on 16 vCPUs (AMD EPYC).", "Together these used 42 vCPU-minutes."]}}